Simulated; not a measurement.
{"formula": "LaY3Ti4O12", "space_group": "Pm", "property": "Bader charges", "method": {"name": "r²SCAN+U (U = 1.4 eV on Ti), with Bader's analysis of the density", "program": "our DFT code", "known_error": "In our tests on over 100 crystals, our DFT code's and VASP's mean charges of an element differed by 0.01 e in the median, and by about 0.3 e at most, in perchlorates, where our DFT code's match a calculation with all the electrons."}, "notes": ["A Bader charge is not an oxidation state: in a salt it's usually smaller, and in an alloy it also counts how the atoms share the space.", "Our own script averages the atoms' charges, and gives any maximum of the density on a bond between two like atoms of a non-metal or metalloid to those atoms.", "The remaining notes are on the crystal's structure and ground state.", "r²SCAN+U can choose the wrong magnetic order, or give one to a crystal that really has none.", "A U can give moments to a compound with one d electron that really has none, as it does the metal SrVO₃, and VO₂, whose ions really pair."], "values": {"mean_charges_e": {"La": 2.09, "Y": 2.22, "Ti": 2.04, "O": -1.41}, "mean_basin_volumes_Å3": {"La": 17.1, "Y": 12.3, "Ti": 7.8, "O": 12.7}}, "structure": {"cell": {"a": 5.4, "b": 7.679, "c": 5.739, "beta": 90.07}, "sites": [["La", "1a", 0.0008, 0, 0.0023], ["Y", "1a", 0.4608, 0, 0.4928], ["Y", "1b", 0.5015, 0.5, 0.6359], ["Y", "1b", 0.9574, 0.5, 0.1442], ["Ti", "2c", 0.4797, 0.2554, 0.0654], ["Ti", "2c", 0.984, 0.2526, 0.5677], ["O", "1a", 0.5758, 0, 0.1068], ["O", "1a", 0.8625, 0, 0.5871], ["O", "1b", 0.103, 0.5, 0.5274], ["O", "1b", 0.3534, 0.5, 0.0197], ["O", "2c", 0.1822, 0.2031, 0.2673], ["O", "2c", 0.2984, 0.1979, 0.7487], ["O", "2c", 0.6796, 0.311, 0.3721], ["O", "2c", 0.7877, 0.3105, 0.8758]], "relaxed_in": "r²SCAN+U (U = 1.4 eV on Ti)", "starting_structure": "a calculated one from the Materials Project"}, "ground_state": {"method": "r²SCAN+U", "program": "our DFT code", "energy_above_hull_meV_per_atom": 10, "magnetic_order": "ferromagnetic"}, "run_times": {"this_property": ["Our DFT code, r²SCAN+U single point with Bader charges (20 atoms, 200 k-points, spin-polarised): 78 s on 16 vCPUs (AMD EPYC)."]}}